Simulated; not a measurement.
{"material": "amorphous Si₅₅P₂₃Al₂₂ oxide", "nominal_atomic_percent": {"Al": 7.32, "O": 66.72, "P": 7.65, "Si": 18.3}, "how_its_cells_were_made": "The learned potential PET-MAD-S 1.6 cooled 6 melts of about 98 atoms (starting temperature 4100 to 4300 K) at 90 to 95 K/ps, with its pressure corrected to DFT's, to 45% of their starting temperature, and then to 300 K in a few ps. VASP, in r²SCAN+rVV10 without spin, then relaxed each glass's atoms and volume at 0 K. Springs kept the hot anions from pairing. So fast a quench leaves more disorder than a real glass has, and the composition may really crystallise or unmix.", "cell": "Number 6 of 6. One cell's values scatter about the glass's.", "atoms_in_the_cell": {"Al": 7, "O": 64, "P": 7, "Si": 18}, "structure": {"method": "A learned potential's quench, last relaxed in r²SCAN+rVV10 by our DFT code.", "cubic_cell_side_angstrom": 11.29, "positions_angstrom": {"Al": [[8.33, 8.56, 0.33], [5.26, 3.19, 7.42], [1.18, 11.27, 1.62], [9.06, 0.04, 5.36], [9.83, 9.42, 7.74], [3.1, 7.51, 2.44], [5.54, 11.14, 10.93]], "O": [[7.24, 2.66, 4.85], [2.84, 10.96, 1.18], [6.24, 4.35, 6.6], [9.38, 4.09, 0.26], [1.23, 4.2, 6.37], [5.17, 6.6, 5.03], [5.24, 3.44, 9.1], [9.72, 5.83, 9.66], [2.44, 8.18, 3.86], [1.05, 10.25, 3.04], [4.36, 10.04, 10.22], [0.5, 10.66, 0.03], [6.96, 10.52, 9.96], [5.89, 8.66, 8.6], [2.23, 7.44, 0.97], [6.62, 7.51, 3.09], [0.92, 6.54, 8.94], [4.44, 8.62, 1.89], [3.2, 2.68, 10.44], [5.5, 1.56, 10.62], [9.48, 9.85, 0.24], [2.06, 10.24, 5.52], [10.64, 9.61, 9.28], [3.87, 6.0, 2.77], [7.25, 5.13, 10.46], [5.14, 3.89, 0.22], [10.33, 10.82, 6.76], [0.72, 1.6, 6.24], [7.66, 7.73, 5.48], [0.03, 7.0, 2.24], [1.37, 10.94, 7.9], [5.18, 4.13, 4.16], [5.88, 1.66, 6.72], [10.22, 3.43, 6.8], [0.34, 1.44, 2.12], [11.25, 3.14, 4.23], [3.42, 7.74, 9.1], [3.72, 10.47, 3.55], [8.1, 9.61, 7.91], [3.58, 3.51, 6.84], [7.99, 8.2, 9.92], [3.76, 9.85, 7.61], [5.75, 6.44, 0.85], [8.86, 3.41, 9.08], [2.94, 5.19, 5.04], [8.97, 7.4, 1.55], [6.79, 8.88, 0.92], [9.58, 5.27, 2.67], [9.99, 0.86, 4.2], [7.27, 4.41, 1.71], [9.68, 7.29, 4.06], [11.24, 8.18, 11.14], [10.76, 1.49, 8.53], [2.83, 5.84, 7.4], [0.14, 3.97, 9.13], [5.44, 11.04, 1.38], [9.9, 8.09, 6.49], [1.66, 8.34, 7.27], [7.19, 0.17, 5.02], [0.49, 5.64, 0.0], [9.09, 9.63, 4.68], [7.44, 5.37, 4.5], [8.45, 1.33, 6.62], [9.31, 2.72, 2.51]], "P": [[4.65, 2.83, 10.4], [7.12, 1.44, 5.86], [9.84, 6.76, 2.58], [7.22, 9.28, 9.13], [10.82, 9.66, 10.81], [9.09, 8.25, 5.21], [2.68, 4.64, 6.45]], "Si": [[8.74, 4.62, 10.15], [2.25, 9.86, 7.05], [6.69, 6.81, 4.52], [0.75, 7.05, 0.72], [2.26, 9.78, 3.98], [5.89, 7.84, 1.67], [2.21, 7.14, 8.2], [4.11, 10.44, 1.98], [6.31, 4.96, 0.49], [6.55, 4.11, 5.06], [8.84, 4.04, 1.78], [4.3, 5.48, 4.19], [0.03, 5.46, 9.74], [0.16, 3.05, 5.81], [4.32, 9.11, 8.95], [0.17, 0.58, 7.38], [10.28, 3.04, 8.39], [10.59, 1.96, 3.22]]}}, "density": {"method": "The volume that VASP's r²SCAN+rVV10 gave after the learned potential's quench.", "known_error": "It was 4% from the measured density (root mean square) in 45 oxide glasses and dense films.", "g_per_cm3": 2.23}, "thermal_conductivity": {"method": "Calculated by the harmonic theory of Allen and Feldman, in r²SCAN+rVV10 without spin, by our plane-wave PAW DFT code. That relaxed the cell's atoms again at its volume, to 0.003 eV/Å, and found its force constants by perturbation theory, at 500 eV and Γ. They were interpolated to 4×4×4 wavevectors, with the long-ranged forces of the Born charges. A mode's diffusivity sums its couplings to the others by the heat flux, and we gave that sum's delta function a Gaussian's standard deviation of 1.6 meV, which is four spacings of the lower half of the modes. The modes have Bose–Einstein statistics, and the structure is frozen at every temperature. Anharmonicity, the long free paths of sound waves, any electrons' heat and a film's interfaces are left out.", "known_error": "It usually reads low, and it failed its check on films. For about 55 bulk oxide glasses at room temperature, it gave a median 0.8 of the measured value, and 0.65 to 1.1 for eight in ten. About a quarter of those were measured as diffusivities, which we multiplied by our own heat capacities. For 19 oxide and nitride films the median was 0.8 too, but that range was 0.5 to 1.6, and it predicted the changes between one laboratory's films no better than assuming none. In–Zn and In–Ga–Zn oxides read 0.45 to 0.75, and no oxide of Hf or Zr could be checked. Other temperatures are nearly unchecked, and the cold values can be much lower still, as Si₃N₄'s was at 100 K.", "at_300_k_w_per_m_k": 0.752, "along_x_y_and_z_at_300_k_w_per_m_k": [0.74, 0.734, 0.781], "by_temperature_w_per_m_k": {"100 K": 0.382, "150 K": 0.522, "200 K": 0.621, "250 K": 0.695, "300 K": 0.752, "400 K": 0.832, "500 K": 0.883, "600 K": 0.918}}, "dielectric_response": {"method": "Perturbation theory in r²SCAN+rVV10 by our DFT code, on a shifted 2×2×2 mesh, with the ions' part from the harmonic modes at Γ. One soft mode can dominate that part in a cell.", "known_error": "These weren't themselves checked against measurements. In 356 oxide cells both constants were a median 2% above those of a method in VASP, whose static constant erred by about 25% against measured oxides. That one was 1.6 to 1.8 times too high for five of nine films with much La or Zr, and only 0.4 to 0.6 of the four highest measured constants, those of Nb₂O₅, SrTa₂O₆, LaLuO₃ and a bismuth borate.", "electronic_dielectric_constant": 2.14, "static_dielectric_constant": 3.97, "mean_born_charges_e": {"Al": 2.71, "O": -1.55, "P": 3.48, "Si": 3.1}}, "run_times": ["r²SCAN+rVV10 relaxation, perturbation theory with a field and Allen–Feldman sums in our DFT code (96 atoms): 409 s on 16 vCPUs (AMD EPYC)."]}